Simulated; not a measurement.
{"material": "amorphous As₄₆Te₅₄", "family": "selector and phase-change alloys", "design": {"base": "Te", "second": "As", "second_percent": 46, "third": null, "third_percent": 0, "fourth": null, "fourth_percent": 0}, "nominal_atomic_percent": {"As": 46.0, "Te": 54.0}, "method": "One cell of this glass, which learned potentials quenched from the melt and DFT then relaxed. One cell's values scatter about the glass's. The melts were cooled under a load, which was chosen to bring six trial glasses near their measured densities. So fast a quench leaves more disorder than a real glass has, and the composition may really crystallise or unmix. VASP then calculated the cells in r²SCAN+rVV10 at one k-point, without spin. A cell counts as relaxed if no force is over 0.15 eV/Å. A learned potential proposes how the ions follow a strain or a field, and directions in which it slides are pinned. That can leave one cell's modulus a fifth too high. The moduli are Voigt's averages, an upper bound. Neighbours are counted within 0.4 Å of the sum of their covalent radii but not across four-membered rings, and their means are over the atoms. The mean bond length averages each kind of bond's median. The formation energy is from the elements' crystals and molecules, whose runs had their own cutoff and k-meshes, with no correction. The electrons' responses are plain r²SCAN's. The spectrum is of independent electrons on a finer mesh, with the empty bands raised by HSE06's shift. Tauc's line is fitted where α is 100,000 to 400,000 per cm. The index is at 1550 nm, from that spectrum alone. The index leaves out the defects' absorption, below the Tauc gap or under 0.25 eV in r²SCAN. A nearly gapless cell's index can be a fifth from the others'.", "check_against_measurements": {"summary": "Against measurements on chalcogenide films and glasses, this method's mean error, and its root-mean-square error in a change, were: density 3% low and 4% (32 cases, and 1 with no value); Young's modulus 14% low and 20% (32 cases); index 7% high and 11% (18 cases); dielectric constant κ 4% high and 24% (8 cases, and 2 with no value); Tauc gap 22% low and 29% (27 cases). Over amorphous materials of all sorts, they were 1% high and 2% for 50 bond lengths, and 1% high and 13% for 53 coordination numbers. Between like materials the Tauc gap did no better than predicting no change. There were too few cases to judge dielectric constant κ. No formation energy or thermal conductivity was compared.", "properties": {"density": {"bar": "met", "least_change_taken_as_resolved": "10%"}, "Young's modulus": {"bar": "missed, with an error in a change of 20%, against a bar of 13% and 44% for predicting no change", "least_change_taken_as_resolved": "22%"}, "refractive index": {"bar": "missed, with an error in a change of 11%, against a bar of 3.5% and 22% for predicting no change", "least_change_taken_as_resolved": "13%"}, "mean bond length": {"bar": "missed, with an error in a change of 2.7% among films, against a bar of 2% and 22% for predicting no change", "least_change_taken_as_resolved": "4%"}, "mean coordination number": {"bar": "missed, with an error in a change of 13% (15% among films), against a bar of 10% and 69% for predicting no change", "least_change_taken_as_resolved": "17%"}}, "failed": {"Tauc gap, between like materials": "an error in a change of 29%, against a bar of 9% and 24% for predicting no change"}}, "atoms_in_the_cell": {"As": 46, "Te": 54}, "density_g_per_cm3": 5.335, "youngs_modulus_gpa": 18.522, "mean_coordination": 2.5, "mean_bond_length_angstrom": 2.636, "formation_energy_ev_per_atom": 0.111, "bulk_modulus_gpa": 14.746, "shear_modulus_gpa": 7.175, "failures": [], "structure_from_the_learned_potential": {"cubic_cell_side_angstrom": 14.551, "positions_angstrom": {"As": [[10.591, 4.58, 7.704], [0.455, 10.132, 10.927], [5.579, 9.535, 8.721], [2.762, 4.431, 8.691], [10.86, 3.232, 9.782], [5.859, 11.734, 12.843], [8.104, 14.324, 3.35], [5.349, 7.074, 8.173], [10.434, 0.001, 4.12], [7.52, 6.802, 6.968], [12.728, 5.01, 4.025], [5.765, 10.116, 6.31], [6.797, 13.462, 11.342], [10.637, 12.081, 2.378], [2.905, 9.918, 11.172], [7.756, 5.263, 1.275], [12.228, 6.949, 5.459], [4.636, 2.778, 8.552], [1.541, 8.219, 1.985], [5.217, 2.469, 1.9], [4.501, 6.0, 2.891], [2.089, 2.189, 1.875], [14.215, 10.161, 6.787], [9.701, 8.662, 12.419], [2.131, 4.363, 0.757], [12.275, 14.503, 10.899], [12.016, 1.279, 8.776], [12.33, 9.176, 1.992], [13.007, 12.826, 2.333], [11.058, 0.455, 0.017], [5.022, 0.838, 0.041], [9.853, 0.319, 7.99], [4.719, 3.552, 12.043], [3.253, 10.221, 8.755], [8.915, 9.053, 3.759], [10.904, 10.536, 0.479], [7.59, 5.427, 12.831], [12.455, 7.608, 9.258], [4.606, 4.586, 0.836], [0.042, 11.98, 9.301], [7.376, 12.687, 5.028], [9.902, 1.708, 5.924], [14.26, 10.678, 2.395], [7.669, 2.796, 1.478], [10.884, 10.513, 4.26], [12.774, 5.751, 7.595]], "Te": [[8.339, 2.075, 9.297], [7.216, 10.907, 3.062], [3.663, 9.668, 2.831], [0.533, 8.019, 9.326], [2.512, 1.331, 13.957], [4.716, 13.207, 1.505], [2.773, 5.124, 11.203], [5.262, 8.455, 0.115], [11.044, 2.666, 13.069], [12.246, 9.426, 12.127], [13.644, 7.092, 12.64], [2.628, 10.652, 5.238], [0.319, 14.064, 10.935], [3.75, 12.817, 8.366], [4.543, 7.825, 5.762], [9.138, 12.277, 11.908], [1.682, 13.209, 4.633], [7.876, 2.774, 13.373], [8.784, 9.693, 10.124], [10.738, 1.919, 2.184], [8.7, 13.956, 14.277], [0.777, 11.093, 0.043], [13.912, 2.73, 12.724], [2.585, 7.806, 14.146], [3.185, 1.354, 6.913], [0.015, 8.079, 5.162], [7.394, 1.644, 5.094], [6.61, 4.682, 10.466], [14.007, 2.229, 1.778], [10.309, 5.558, 1.673], [13.395, 7.044, 0.865], [13.361, 13.061, 14.221], [1.02, 2.438, 8.677], [10.146, 6.035, 12.434], [3.295, 12.211, 12.343], [7.005, 6.195, 3.561], [6.287, 9.195, 12.096], [13.396, 12.36, 5.578], [13.909, 1.23, 4.363], [11.772, 9.568, 7.672], [9.834, 12.234, 6.022], [9.221, 6.45, 8.959], [6.477, 12.96, 8.75], [5.97, 4.155, 6.531], [10.136, 4.511, 4.267], [4.397, 14.153, 4.063], [1.385, 5.653, 2.986], [4.175, 1.27, 10.936], [3.691, 4.406, 4.872], [13.938, 3.577, 5.905], [8.849, 8.973, 0.916], [8.269, 9.33, 6.66], [11.945, 12.164, 9.725], [13.741, 4.162, 10.306]]}}, "structure_relaxed_by_dft": {"cubic_cell_side_angstrom": 14.763, "positions_angstrom": {"As": [[11.032, 4.497, 8.042], [0.763, 10.318, 10.937], [6.012, 9.359, 8.762], [3.005, 4.802, 8.946], [11.355, 3.119, 10.105], [6.051, 11.787, 13.18], [7.688, 0.242, 4.048], [5.4, 6.926, 8.478], [10.161, 14.725, 4.258], [7.491, 6.139, 7.279], [12.626, 4.893, 4.299], [6.052, 9.633, 6.269], [7.197, 13.386, 11.647], [10.558, 12.369, 2.206], [3.231, 10.041, 11.208], [7.538, 5.66, 1.498], [12.434, 6.933, 5.731], [4.986, 3.269, 8.835], [1.518, 8.644, 1.592], [5.155, 2.672, 1.755], [3.959, 6.04, 2.874], [1.916, 2.436, 1.688], [14.456, 10.173, 6.694], [10.385, 8.63, 12.582], [1.972, 4.498, 0.362], [12.88, 14.68, 11.165], [12.612, 1.227, 9.053], [12.429, 9.365, 1.971], [12.968, 12.993, 2.421], [11.062, 0.617, 0.288], [4.929, 0.995, 14.694], [10.481, 0.072, 8.426], [5.037, 4.059, 12.392], [3.732, 10.35, 8.785], [8.389, 9.475, 3.208], [11.093, 10.745, 0.426], [8.308, 5.651, 13.116], [12.867, 7.756, 9.438], [4.439, 4.795, 0.731], [0.322, 12.18, 9.317], [6.965, 12.808, 4.977], [10.249, 1.449, 6.323], [14.368, 10.909, 2.276], [7.62, 3.177, 1.506], [10.49, 10.633, 3.991], [13.17, 5.788, 7.822]], "Te": [[8.968, 1.839, 9.651], [6.926, 11.591, 2.641], [3.689, 9.781, 2.655], [0.708, 8.146, 9.417], [2.467, 1.645, 13.929], [4.275, 13.688, 1.397], [3.027, 5.518, 11.439], [5.444, 8.232, 14.625], [11.256, 2.89, 13.695], [12.795, 9.639, 12.186], [14.296, 7.471, 13.15], [2.722, 10.776, 5.066], [0.709, 14.17, 11.046], [4.612, 12.808, 8.505], [4.364, 7.599, 6.106], [9.506, 12.459, 12.461], [1.616, 13.305, 4.607], [8.175, 3.014, 13.697], [9.41, 9.954, 10.55], [10.626, 1.96, 2.529], [8.665, 14.486, 14.521], [0.466, 11.434, 14.586], [14.106, 2.596, 13.107], [2.686, 8.018, 14.083], [3.777, 1.7, 7.12], [0.012, 8.011, 5.145], [7.651, 1.274, 6.515], [6.922, 5.247, 10.884], [14.055, 2.398, 1.867], [9.921, 6.169, 2.513], [12.574, 7.145, 0.537], [13.324, 13.471, 14.504], [1.144, 2.863, 8.983], [10.736, 6.007, 12.168], [3.525, 12.29, 12.474], [6.454, 5.95, 3.87], [6.443, 9.367, 12.279], [13.335, 12.172, 5.405], [14.056, 1.115, 4.326], [12.108, 9.655, 7.782], [9.337, 12.002, 5.92], [9.464, 6.36, 9.088], [7.263, 12.55, 9.12], [5.316, 3.44, 5.367], [10.02, 4.492, 4.783], [4.025, 14.754, 3.931], [0.981, 6.127, 2.383], [4.703, 1.87, 11.001], [2.78, 4.336, 4.48], [13.99, 3.437, 5.999], [8.968, 9.202, 0.62], [8.382, 8.416, 6.368], [12.478, 12.379, 9.844], [14.211, 4.174, 10.765]]}}, "run_times": ["melt and quench on a learned NEP in LAMMPS, and an anneal on PET-MAD-S 1.6, 6 runs (100 atoms): 926 to 1,060 s each on 4 vCPUs (AMD EPYC).", "r²SCAN+rVV10 relaxation in VASP, 6 runs (100 atoms): 1,094 to 2,381 s each on 16 vCPUs (AMD EPYC, Intel Xeon).", "r²SCAN response to a field in VASP, 2 runs (100 atoms): 1,701 to 9,329 s each on 16 vCPUs (AMD EPYC, Intel Xeon).", "r²SCAN+rVV10 force constants in VASP, 2 runs (100 atoms): 886 to 1,232 s each on 16 vCPUs (AMD EPYC).", "r²SCAN+rVV10 elastic constants in VASP, 6 runs (100 atoms): 831 to 1,535 s each on 16 vCPUs (AMD EPYC, Intel Xeon).", "HSE06 levels in VASP, 4 runs (100 atoms): 113 to 218 s each on 16 vCPUs (AMD EPYC, Intel Xeon).", "r²SCAN optical spectrum in VASP, 4 runs (100 atoms): 344 to 1,006 s each on 16 vCPUs (AMD EPYC, Intel Xeon).", "r²SCAN response to a field in VASP, with no result, 2 runs: 61 to 3,853 s each on 16 vCPUs (Intel Xeon)."]}